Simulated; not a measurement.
{"formula": "U2O3Cl4", "space_group": "C2/m", "property": "altermagnetism and spin splitting", "method": {"name": "r²SCAN+rVV10", "program": "dft", "known_error": "Its classing of a given order agreed with a second analysis for all 137 antiferromagnets in our tests, so it is as sure as the calculated order and structure."}, "notes": ["The values leave out spin–orbit coupling.", "The remaining notes are on the crystal's structure and ground state.", "A partly filled 5f shell has several states in r²SCAN, and a calculation can end in one that is up to 0.1 eV per atom above the lowest, with another gap and another ranking of the magnetic orders.", "The moments on uranium are the spins alone, without the orbital moment, which opposes the spin and is usually as large or larger. The real moments on uranium, and their order, may be quite different, or they may vanish.", "r²SCAN puts the filled 5f levels of uranium too high and the empty ones too low, so the real gap may be much wider than r²SCAN's, as it was by 1.5 to 2 eV in our tests of three dioxides.", "With spin–orbit coupling a gap in r²SCAN+rVV10 is usually too narrow, so it needn't be nearer the real one than the gap without.", "r²SCAN+rVV10 can choose the wrong magnetic order, or give one to a crystal that really has none."], "caution": "The crystal's structure or ground state is in some doubt; see the notes after the results.", "values": {"is_altermagnet": false, "largest_spin_moment_within_a_sphere_μB": 0.9}, "structure": {"cell": {"a": 16.051, "b": 4.08, "c": 7.28, "beta": 119.79}, "sites": [["U", "4i", 0.0771, 0, 0.3245], ["O", "2a", 0, 0, 0], ["O", "4i", 0.4319, 0, 0.6822], ["Cl", "4i", 0.1021, 0, 0.7282], ["Cl", "4i", 0.2271, 0, 0.2823]], "relaxed_in": "r²SCAN+rVV10", "starting_structure": "a calculated one from the Alexandria database"}, "ground_state": {"method": "r²SCAN+rVV10", "program": "dft", "energy_above_hull_meV_per_atom": 42, "magnetic_order": "antiferromagnetic"}, "notes_on_the_results": {"notes": ["In the calculated order, spins are opposed in all of the U–U pairs at 4.08 Å and in all at 4.10 Å. The real crystal's pattern can be another.", "It isn't an altermagnet, since a translation takes one spin's atoms to the other's, which makes the two spins' bands the same at every k-point. None of the orders that were searched is one.", "The remaining notes are on the crystal's structure and ground state.", "The crystal's relaxation moved far from the starting structure.", "The crystal lies 42 meV per atom above another structure of this formula, one from our own calculations in space group C2/m too but with its atoms arranged differently."]}}